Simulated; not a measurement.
{"formula": "VGaAl2", "space_group": "I-4m2", "property": "electric field gradients and quadrupole couplings", "method": {"name": "r²SCAN", "program": "dft", "known_error": "In our tests on 74 crystals, 83 quadrupole couplings of various elements lay typically 10% from the measured ones, and within 25% four times in five, though small ones can be far off."}, "notes": ["The gradients are for atoms at rest. Vzz is the tensor's principal value of largest size. A coupling is the size of eQVzz/h, for the isotope's tabulated quadrupole moment Q (Stone, IAEA, INDC(NDS)-0833, 2021). A site's number counts its element's sites in the structure's order."], "caution": "Some of these results are doubtful; see the notes after them.", "structure": {"cell": {"a": 3.716, "c": 8.269}, "sites": [["V", "2a", 0, 0, 0], ["Ga", "2c", 0, 0.5, 0.25], ["Al", "2b", 0, 0, 0.5], ["Al", "2d", 0, 0.5, 0.75]], "relaxed_in": "r²SCAN", "starting_structure": "a calculated one from the Alexandria database"}, "values": {"sites": {"V": {"Vzz_1e21_V_per_m2": -2.82, "asymmetry": 0.0, "isotope": "51V", "quadrupole_coupling_size_MHz": 3.54, "highest_NQR_line_MHz": 0.76}, "Ga": {"Vzz_1e21_V_per_m2": -1.2, "asymmetry": 0.0, "isotope": "69Ga", "quadrupole_coupling_size_MHz": 4.97, "highest_NQR_line_MHz": 2.48}, "Al1": {"Vzz_1e21_V_per_m2": 3.54, "asymmetry": 0.0, "Vzz_axis": "along c", "isotope": "27Al", "quadrupole_coupling_size_MHz": 12.5, "highest_NQR_line_MHz": 3.76}, "Al2": {"Vzz_1e21_V_per_m2": -1.66, "asymmetry": 0.0, "Vzz_axis": "along c", "isotope": "27Al", "quadrupole_coupling_size_MHz": 5.88, "highest_NQR_line_MHz": 1.76}}}, "ground_state": {"method": "r²SCAN", "program": "dft", "energy_above_hull_meV_per_atom": 10, "magnetic_order": "none"}, "notes_on_the_results": {"notes": ["By Löwdin's projections, Al1's p orbital along the axis of Vzz holds 0.55 electrons, and the two across it 0.76 each on average; Al2's p orbital along the axis of Vzz holds 0.85 electrons, and the two across it 0.70 each on average. These counts move charge from anions to cations, so they compare only between sites with like neighbours, and to about 0.03 electron. In our tests such counts followed large changes of a gradient, but not always those of about 10%.", "At V and Ga, a coarser mesh of k-points may change the gradient by up to a quarter, or by 0.04 × 10²¹ V/m² where it is small.", "The remaining notes are on the crystal's structure and ground state.", "Another structure of this formula, one from our own calculations in space group I4/mmm, lies 8 meV per atom below the crystal.", "The ground state's bands, in r²SCAN, touch or overlap only slightly, and that functional can close a real gap."]}, "run_times": {"this_property": ["r²SCAN single point with electric field gradients (4 atoms, 18,000 k-points): 12 s on 16 vCPUs (AMD EPYC).", "r²SCAN single point with electric field gradients (4 atoms, 6,912 k-points): 29 s on 4 vCPUs (AMD EPYC).", "r²SCAN single point (4 atoms, 3,888 k-points): 20 s on 4 vCPUs (AMD EPYC).", "Together these used 6.5 vCPU-minutes."]}}